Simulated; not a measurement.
{"formula": "BaGe2As2", "space_group": "P4_2mc", "property": "point defect", "of": {"defect": "S on As's site"}, "method": {"name": "r²SCAN+rVV10 supercell at one k-point, searched from several starting structures in PBEsol, corrected for its size, and set against HSE06's band edges", "program": "VASP 6.6.1, with our DFT code for the band edges and the permittivity, and pydefect 0.10.1 for the correction", "known_error": "Twenty donors' levels were 0.15 eV from measured ones on average, but the seven deeper than 0.1 eV were 0.4 off and the worst 1.4; formation energies were 0.5 eV off for Schottky and Frenkel pairs, nearly all in halides, and a like calculation of neutral oxygen vacancies was 0.8 eV off."}, "notes": ["Charges from +3 to −1 were calculated, in a supercell of 60 atoms whose images lie 11.1 Å apart. There, at one mean-value k-point, away from Γ, VASP relaxed 13 defect structures with PBEsol, and then, with r²SCAN+rVV10, the best at each charge that the defect held. A relaxation stops, often at its first step in the second functional, once it is predicted to gain under 4 meV more in the first or 8 meV in the second, and that gain is counted. One that runs out of steps may have up to 50 meV left. The size correction (after Kumagai and Oba) uses a static permittivity of 17 to 21 by axis.", "Only the nearest neighbours are listed, so longer bonds may be left out."], "caution": "The crystal's structure or ground state is in some doubt; see the notes after the results.", "structure": {"cell": {"a": 7.815, "c": 8.663}, "sites": [["Ba", "2a", 0, 0, 0], ["Ba", "2c", 0, 0.5, 0.023], ["Ge", "4e", 0.1633, 0.5, 0.6076], ["Ge", "4e", 0.3346, 0.5, 0.3673], ["As", "8f", 0.2307, 0.2457, 0.7555]], "relaxed_in": "r²SCAN+rVV10", "starting_structure": "a measured one from the Crystallography Open Database"}, "values": {"host_band_gap_eV": 0.7, "stable_charges": [1, 0], "transition_levels": [{"charges": "+1/0", "above_valence_band_eV": 0.69, "below_conduction_band_eV": 0.01, "kind": "shallow donor"}], "formation_energy_with_fermi_level_at_valence_band_top_eV": {"+1": 1.01, "0": 1.7, "-1": 2.41}, "formation_energy_with_fermi_level_in_mid_gap_eV": 1.36, "growth_for_these_energies": {"favours_the_defect": "most", "chemical_potentials_from_elements_at_0_K_eV": {"S": -1.95, "As": -0.11}, "in_equilibrium_with": ["elemental Ge", "solid GeAs from the Materials Project", "solid BaS from the Materials Project"]}}, "ground_state": {"method": "r²SCAN+rVV10", "program": "our DFT code", "energy_above_hull_meV_per_atom": 0, "magnetic_order": "none"}, "notes_on_the_results": {"notes": ["Aligned by the mean electrostatic potential, HSE06's valence-band top lies 0.15 eV below r²SCAN+rVV10's, and its conduction-band bottom 0.23 eV above r²SCAN+rVV10's, whose gap is 0.32 eV with the supercell's settings. Unless it is said below, a deep level stays put while those edges move, so its depth changes by that edge's shift.", "The level (+1/0) is shallow: no deeper state of its electron was found by a search that began in PBEsol, and a hydrogen-like model with a calculated band mass of 0.3 free-electron masses binds it by roughly 0.011 eV. No negative state was found to be stable in the gap (though −1 misses by only 0.01 eV).", "At a charge of +1, it has 2 Ge at 2.36 Å, where As had 2 Ge at 2.42 Å.", "At a charge of −1 it or the atoms near it can rearrange, but the best such structure that was found misses being stable by 0.01 eV where it comes nearest: it has 1 Ge at 2.27 Å, where As had 2 Ge at 2.42 Å (of which 1 Ge is now 3.76 Å away), and one Ge atom has moved 1.2 Å away from the defect's site.", "At a charge of −1 the extra electrons spread widely from each of the search's usual starting structures that settled in PBEsol, whose conduction band lies too low. So three distorted starting structures were relaxed again at a k-point where that band lies 0.44 eV higher. The lowest structure that kept those electrons localised was relaxed in r²SCAN+rVV10 at the usual k-point, and kept them there too.", "The remaining notes are on the crystal's structure and ground state.", "In r²SCAN+rVV10, a gap as narrow as this crystal's is often half the real one, or less."]}, "run_times": {"this_property": ["Our DFT code, r²SCAN single point, 2 runs (20 atoms): 18 s (3×3×3 k-mesh) and 43 s (5×5×5 k-mesh) on 4 vCPUs (AMD EPYC).", "Our DFT code, r²SCAN single point with band energies, 2 runs (20 atoms, 48 k-points): 18 s (bands at 16 k-points) and 30 s (bands at 46 k-points) on 16 vCPUs (AMD EPYC).", "Our DFT code, r²SCAN single point with band energies (20 atoms, 32 k-points, bands at 4 k-points): 26 s on 4 vCPUs (AMD EPYC).", "Our DFT code, HSE06 single point with band energies (20 atoms, 32 k-points, bands at 1 k-point): 2.2 min on 32 vCPUs (AMD EPYC).", "Our DFT code, r²SCAN DFPT Γ-point phonons, permittivity and Born charges with their ground state (20 atoms, 5×5×5 k-mesh, further k-points of its own for the field's response): 7.5 min on 16 vCPUs (AMD EPYC).", "pydefect, finite-size charge corrections, 13 runs: 2 to 3 s each on 4 vCPUs, summing to 33 s.", "Its runs, timed or not, include those on the perfect crystal, and any on an element, but not those behind its hull of competing phases."]}}